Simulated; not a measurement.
{"formula": "Tl3VCl6", "space_group": "P2_1/c", "property": "relaxed structure and formation energy", "method": {"name": "r²SCAN+U+rVV10 (U = 1 eV on V)", "program": "our DFT code", "known_error": "On oxides and halides with a U in our tests, it missed measured formation enthalpies by 0.03 eV per atom and volumes by 2% on average. Its competing phases and elements may have used any of our builds. Put on one zero, their energies agreed within 0.13 meV per atom in nine of ten, but about one magnetic run in fifty ended in another state."}, "notes": ["A learned potential took the relaxation's first steps, and DFT finished it. No distortion of lower symmetry was looked for, except any that an order of spins or orbitals brings, so the crystal may be unstable against one.", "The values with spin–orbit coupling rest on a further run, with no atom moved and the spins started along c. All the others leave it out. In our tests on six compounds, our DFT code and VASP differed by 0.01 eV per atom on average in the coupling's effect on the formation energy.", "The hull is built from a list of measured and predicted phases of these elements, in the same method. Most of those were relaxed by a learned potential and then loosely by DFT, which in a few left the potential's cell as it was.", "The energies of the metals with a U, and of O₂, F₂ and Cl₂, each have a shift that is fitted to measured formation enthalpies.", "A label such as Tl1 counts that element's sites, in the structure's order.", "The formation energy is relative to hcp Tl, V's fitted energy and Cl₂'s fitted energy.", "Our list of phases has no other structure of this formula, so none was compared.", "In our tests on five chlorides and bromides, the gap in r²SCAN with a U was up to 1.5 eV too narrow.", "r²SCAN+U+rVV10 can choose the wrong magnetic order, or give one to a crystal that really has none."], "caution": "Some of these results are doubtful; see the notes after them.", "values": {"formation_energy_eV_per_atom": -1.302, "energy_above_hull_meV_per_atom": 19, "band_gap_eV": 1.23, "gap_is_direct": false, "least_direct_gap_eV": 1.27, "density_g_per_cm3": 5.21, "volume_Å3_per_atom": 27.95, "magnetic_order": "ferromagnetic", "kind_of_order_is_decided_in_this_method": false, "net_moment_μB_per_formula_unit": 2.0, "formation_energy_with_spin_orbit_eV_per_atom": -1.247, "band_gap_with_spin_orbit_eV": 1.21, "dimensions_of_bonding": 3, "is_polar": false, "nearest_neighbours_Å": {"V–Cl": 2.4, "Tl–Cl": 3.07}, "neighbours": {"Tl1": "6 Cl (2 at 3.07 and 4 at 3.14 Å) [TlCl₆ octahedron, angles 78 to 102°]", "Tl2": "7 Cl at 3.09 to 3.45 Å [1 more Cl at 3.80 Å]", "V": "6 Cl at 2.40 Å [VCl₆ octahedron]", "Cl1": "1 V at 2.40 Å and 4 Tl (2 at 3.14, 1 at 3.27 and 1 at 3.45 Å)", "Cl2": "1 V at 2.40 Å and 3 Tl (1 at 3.14, 1 at 3.27 and 1 at 3.28 Å)", "Cl3": "1 V at 2.40 Å and 3 Tl (1 at 3.07, 1 at 3.09 and 1 at 3.15 Å)"}, "shortest_distances_of_other_pairs_Å": {"Tl–Tl": 3.91}, "lowest_mixture_of_other_formulas": [{"formula": "Tl3V2Cl9", "space_group": "P6_3/mmc", "share_of_atoms": 0.7, "formation_energy_eV_per_atom": -1.391, "structure_is_by_analogy": true}, {"formula": "TlCl", "space_group": "Pm-3m", "share_of_atoms": 0.3, "formation_energy_eV_per_atom": -1.158, "structure_is_from": "the Materials Project"}], "energy_above_that_mixture_meV_per_atom": 19}, "structure": {"cell": {"a": 6.808, "b": 8.02, "c": 11.843, "beta": 120.17}, "sites": [["Tl", "2a", 0, 0, 0], ["Tl", "4e", 0.2012, 0.084, 0.7486], ["V", "2d", 0.5, 0, 0.5], ["Cl", "4e", 0.1689, 0.1483, 0.4673], ["Cl", "4e", 0.2944, 0.7422, 0.4362], ["Cl", "4e", 0.4006, 0.0532, 0.2784]], "relaxed_in": "r²SCAN+U+rVV10 (U = 1 eV on V)", "before_relaxation": {"source": "a calculated one from the Alexandria database", "space_group": "P2_1/c", "cell": {"a": 7.204, "b": 7.923, "c": 12.633, "beta": 123.16}, "sites": [["Tl", "2a", 0, 0, 0], ["Tl", "4e", 0.2162, 0.0701, 0.7419], ["V", "2d", 0.5, 0, 0.5], ["Cl", "4e", 0.1854, 0.1595, 0.4621], ["Cl", "4e", 0.2826, 0.7456, 0.4366], ["Cl", "4e", 0.391, 0.0468, 0.2855]]}}, "notes_on_the_results": {"notes": ["The lowest orders that were compared lie within 1 meV per magnetic atom of each other, so in this method the crystal would order only below about 10 K, if at all, unless other pairs of spins couple more strongly.", "Through its 6 Cl, Tl1 shares faces with 2 Tl, edges with 2 Tl, and corners with 4 Tl (Tl–Cl–Tl 101 to 116°) and 6 V. Through its 7 Cl, Tl2 shares a face with 1 Tl, edges with 4 Tl and 3 V, and corners with 6 Tl and 1 V. Through its 6 Cl, V shares edges with 6 Tl, and corners with 8 Tl.", "The magnetic order is undecided, since the lowest states are too close to rank with confidence.", "The gap depends on the order: in r²SCAN+U+rVV10 and on the same k-points, another state, with opposed spins and no net moment, has a gap that is 0.17 eV wider.", "Occupations of the d shells' natural orbitals, out of 1 for each spin, with U = 1 eV on V: V, majority 0.99 × 2, 0.29, 0.28, 0.14 and minority 0.23 × 2, 0.09, 0.07 × 2.", "The electrons with a U may settle in several states, and this is the lowest that a search found in this cell.", "The band gap is indirect, from a point near k = (0.24, 0, −0.14) to the zone-boundary point k = (0.5, 0, 0). Both edges of the gap belong to the majority spin. The least direct gap within one spin lies at the zone-boundary point k = (0.5, 0, 0). Here k is in the reciprocal axes of the conventional cell."]}, "run_times": {"relaxation_and_ground_state": ["The learned potential PET-OMat, first guess at the structure, which DFT may not use (20 atoms): 7 s on 4 vCPUs (AMD EPYC).", "Our DFT code, r²SCAN+U+rVV10 single point, 18 runs (spin-polarised): from 7 s (20 atoms, 24 k-points, light settings) to 59 s (40 atoms, 36 k-points, light settings) on 16 vCPUs, summing to 6.3 min.", "Our DFT code, r²SCAN+U+rVV10 single point, 3 runs (20 atoms, light settings): from 18 s (24 k-points) to 39 s (12 k-points, spin-polarised) on 4 vCPUs (Intel Xeon), summing to 84 s.", "Our DFT code, r²SCAN+U+rVV10 search for the lowest filling of the orbitals, 2 runs (20 atoms, spin-polarised, light settings): 47 s (6 k-points) and 7.5 min (4 k-points) on 4 vCPUs (Intel Xeon).", "Our DFT code, r²SCAN+U+rVV10 relaxation, 6 runs (spin-polarised): from 17 s (20 atoms, 72 k-points, 2 steps) to 56 s (20 atoms, 24 k-points, 8 steps) on 16 vCPUs, summing to 3.1 min.", "Our DFT code, r²SCAN+U+rVV10 single point with band energies, 4 runs (20 atoms, spin-polarised): from 18 s (72 k-points, bands at 9 k-points) to 63 s (72 k-points, bands at 30 k-points) on 16 vCPUs (Intel Xeon), summing to 2.8 min.", "Our DFT code, r²SCAN+U+rVV10+SOC single point with band energies (20 atoms, 12 k-points, bands at 18 k-points): 24 s on 16 vCPUs (AMD EPYC).", "Together these used 4.0 vCPU-hours."]}}